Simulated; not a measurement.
{"formula": "Sr2LaGaO5", "space_group": "Fmmm", "property": "phonon spectrum", "method": {"name": "harmonic phonons by finite displacements in r²SCAN", "program": "Our DFT code for the forces and phonopy 4.13 for the interpolation, with our own scripts for the force constants and sums", "known_error": "In our tests of r²SCAN, 11 of 136 crystals with a measured structure had an imaginary mode, and in 7 crystals whose lowest mode was at 20i to 73i cm⁻¹, VASP's lay within 9 cm⁻¹ of it."}, "notes": ["The force constants are from frozen waves at 5 distinct wavevectors, on a superlattice that is at least 13 Å across.", "The LO–TO splitting is from Born charges and ε∞ found by perturbation theory in our DFT code with r²SCAN.", "The optical frequencies at Γ are without the shift of the longitudinal modes.", "The zone's boundary is listed only where a wave doubles the cell.", "The dispersion's lines are in the reciprocal axes of the conventional cell, and run from Γ up to the wave that doubles the primitive cell. A point with * is interpolated, which is least sure for the lowest branches, and can make a real mode imaginary. At ζ = 0 the longitudinal modes have their shift for that direction.", "A negative frequency is an imaginary one.", "Wavevectors q are in the reciprocal axes of the conventional cell.", "The remaining notes are on the crystal's structure and ground state.", "The gap in r²SCAN is typically 20 to 30% too narrow, by our tests."], "caution": "Some of these results are doubtful; see the notes after them.", "structure": {"cell": {"a": 9.583, "b": 9.702, "c": 11.353}, "sites": [["Sr", "8f", 0.25, 0.25, 0.25], ["Sr", "8g", 0.1734, 0, 0], ["La", "8h", 0, 0.3208, 0], ["Ga", "8i", 0, 0, 0.2486], ["O", "8e", 0.25, 0.25, 0], ["O", "16m", 0, 0.1474, 0.1463], ["O", "16n", 0.1429, 0, 0.356]], "relaxed_in": "r²SCAN", "starting_structure": "a calculated one from the Materials Project"}, "values": {"has_imaginary_modes": true, "most_imaginary_frequency_cm-1": -99, "most_imaginary_at": "q = (0, 0, 1)", "highest_frequency_cm-1": 740, "optical_frequencies_at_gamma_cm-1": [36, 56, 67, 73, 76, 79, 102, 102, 104, 109, 114, 128, 130, 137, 142, 145, 152, 156, 159, 174, 174, 181, 192, 194, 194, 194, 221, 238, 243, 255, 258, 261, 269, 303, 322, 339, 340, 344, 360, 372, 373, 394, 401, 595, 628, 650, 654, 656, 672, 715, 718], "highest_longitudinal_frequency_at_gamma_cm-1": 740, "frequencies_at_zone_boundary_cm-1": {"q = (0, 0, 1)": [-99, 63, 66, 66, 77, 82, 85, 89, 91, 100, 107, 113, 116, 124, 124, 139, 142, 144, 147, 147, 160, 176, 177, 180, 184, 190, 199, 209, 214, 221, 228, 271, 278, 280, 287, 299, 303, 318, 328, 328, 339, 340, 368, 394, 408, 410, 598, 628, 649, 651, 659, 725, 731, 737], "q = (1, 0, 0)": [-16, 38, 52, 67, 69, 73, 81, 90, 94, 99, 110, 110, 116, 126, 130, 135, 139, 140, 151, 154, 163, 168, 171, 185, 188, 192, 207, 209, 210, 225, 226, 231, 245, 266, 280, 291, 298, 301, 302, 340, 343, 363, 387, 392, 416, 452, 595, 628, 651, 655, 665, 677, 715, 737], "q = (0, 1, 0)": [50, 56, 56, 59, 66, 80, 82, 95, 99, 102, 105, 112, 113, 116, 124, 146, 154, 154, 155, 158, 165, 166, 174, 177, 177, 181, 192, 216, 225, 230, 236, 240, 245, 262, 290, 292, 295, 304, 312, 321, 339, 360, 389, 391, 412, 449, 598, 630, 649, 654, 658, 699, 719, 734], "q = (1/2, 1/2, 1/2)": [51, 57, 59, 66, 67, 77, 79, 88, 101, 102, 103, 114, 117, 117, 123, 139, 139, 142, 150, 158, 158, 166, 172, 176, 176, 192, 198, 207, 215, 221, 232, 242, 261, 266, 294, 299, 304, 307, 318, 342, 356, 364, 387, 393, 403, 411, 597, 629, 646, 663, 680, 690, 724, 724]}, "dispersion_cm-1": {"(ζ, 0, 0)": {"ζ = 0": [0, 0, 0, 36, 56, 67, 73, 76, 79, 102, 104, 106, 109, 128, 130, 137, 142, 145, 152, 156, 158, 159, 174, 174, 181, 194, 194, 194, 214, 221, 238, 255, 258, 261, 269, 302, 322, 339, 340, 344, 360, 372, 373, 394, 399, 438, 595, 628, 650, 654, 672, 699, 715, 718], "ζ = 1/2*": [42, 48, 50, 62, 64, 66, 78, 80, 82, 82, 114, 117, 128, 129, 133, 139, 141, 142, 148, 150, 155, 161, 170, 175, 176, 187, 205, 206, 212, 213, 241, 241, 242, 270, 272, 309, 311, 311, 343, 343, 353, 367, 377, 378, 411, 449, 595, 628, 651, 654, 670, 685, 715, 729], "ζ = 1": [-16, 38, 52, 67, 69, 73, 81, 90, 94, 99, 110, 110, 116, 126, 130, 135, 139, 140, 151, 154, 163, 168, 171, 185, 188, 192, 207, 209, 210, 225, 226, 231, 245, 266, 280, 291, 298, 301, 302, 340, 343, 363, 387, 392, 416, 452, 595, 628, 651, 655, 665, 677, 715, 737]}, "(0, ζ, 0)": {"ζ = 0": [0, 0, 0, 36, 56, 67, 76, 79, 92, 102, 102, 104, 109, 114, 128, 130, 137, 145, 152, 155, 159, 174, 174, 177, 192, 194, 194, 194, 221, 227, 238, 243, 255, 258, 261, 303, 304, 322, 340, 344, 360, 372, 373, 391, 401, 429, 595, 628, 654, 656, 672, 714, 715, 718], "ζ = 1/2*": [45, 46, 51, 57, 69, 79, 82, 82, 91, 101, 108, 114, 118, 121, 133, 133, 136, 141, 142, 153, 158, 165, 171, 176, 184, 192, 201, 204, 209, 221, 241, 242, 246, 273, 274, 307, 309, 310, 311, 342, 344, 376, 379, 382, 404, 443, 597, 629, 651, 657, 664, 704, 717, 728], "ζ = 1": [50, 56, 56, 59, 66, 80, 82, 95, 99, 102, 105, 112, 113, 116, 124, 146, 154, 154, 155, 158, 165, 166, 174, 177, 177, 181, 192, 216, 225, 230, 236, 240, 245, 262, 290, 292, 295, 304, 312, 321, 339, 360, 389, 391, 412, 449, 598, 630, 649, 654, 658, 699, 719, 734]}, "(0, 0, ζ)": {"ζ = 0": [0, 0, 0, 36, 67, 73, 76, 79, 102, 102, 103, 104, 109, 114, 128, 134, 137, 142, 145, 152, 156, 159, 174, 174, 181, 192, 194, 194, 216, 221, 243, 255, 258, 260, 269, 303, 311, 339, 340, 344, 360, 372, 373, 386, 394, 401, 595, 628, 650, 656, 672, 712, 718, 740], "ζ = 1/2*": [-51, 45, 46, 58, 72, 76, 80, 84, 92, 98, 103, 104, 113, 117, 127, 134, 136, 136, 140, 156, 161, 170, 174, 185, 186, 187, 194, 200, 216, 223, 245, 254, 271, 272, 277, 291, 299, 335, 336, 341, 346, 360, 371, 391, 401, 405, 596, 628, 650, 658, 660, 720, 724, 738], "ζ = 1": [-99, 63, 66, 66, 77, 82, 85, 89, 91, 100, 107, 113, 116, 124, 124, 139, 142, 144, 147, 147, 160, 176, 177, 180, 184, 190, 199, 209, 214, 221, 228, 271, 278, 280, 287, 299, 303, 318, 328, 328, 339, 340, 368, 394, 408, 410, 598, 628, 649, 651, 659, 725, 731, 737]}}, "density_of_states": {"bin_width_cm-1": 40, "percent_of_modes": [1, 10, 13, 13, 12, 9, 6, 7, 5, 6, 3, 0, 0, 0, 2, 2, 6, 2, 3], "percent_imaginary": 0.5}, "mean_frequency_cm-1": null, "zero_point_energy_meV_per_atom": null, "vibrational_entropy_J_per_K_mol_atoms": null, "isochoric_heat_capacity_J_per_K_mol_atoms": null}, "ground_state": {"method": "r²SCAN", "program": "our DFT code", "energy_above_hull_meV_per_atom": 4, "magnetic_order": "none"}, "notes_on_the_results": {"notes": ["There are imaginary modes at 2 of the 5 wavevectors that were calculated. The lowest calculated mode is 99i cm⁻¹ at the zone-boundary point q = (0, 0, 1). It has 100% of its kinetic energy on O. O moves furthest. So the crystal would distort at 0 K, unless zero-point motion prevents it. Heat can make such a structure stable, which harmonic phonons can't show.", "The sums over the modes don't count as values, since they need every mode to be real. With every imaginary mode, which is 0.5% of all, taken as a real one of the same size, the sums over the zone give a mean frequency of 267 cm⁻¹, a zero-point energy of 49.7 meV per atom, and at 298 K an entropy of 27.4 and a heat capacity of 21.0 J/(K·mol of atoms). The lowest gap in the spectrum runs from 452 to 595 cm⁻¹."]}, "run_times": {"this_property": ["Our DFT code, r²SCAN single point, 19 runs (18 atoms, 4×4×4 k-mesh): 17 to 34 s each on 4 vCPUs (AMD EPYC), summing to 9.1 min.", "Our DFT code, r²SCAN single point, 56 runs (36 atoms, 32 k-points): 18 to 28 s each on 16 vCPUs (AMD EPYC), summing to 21 min.", "Our DFT code, r²SCAN DFPT permittivity and Born charges with their ground state (18 atoms, 32 k-points, further k-points of its own for the field's response): 13 s on 16 vCPUs (AMD EPYC).", "phonopy, phonon spectrum and thermal properties from given force constants (18 atoms): 5 s on 4 vCPUs (AMD EPYC).", "phonopy, phonon density of states from given force constants (18 atoms): 3 s on 4 vCPUs (AMD EPYC).", "phonopy, phonon dispersion from given force constants (18 atoms): 2 s on 4 vCPUs (AMD EPYC).", "Together these used 6.4 vCPU-hours."]}}